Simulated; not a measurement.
{"formula": "Cu5PuBr12", "space_group": "C2/m", "property": "relaxed structure and formation energy", "method": {"name": "r²SCAN+U+rVV10 (U = 3 eV on Cu)", "program": "dft", "known_error": "On oxides, oxysalts and halides of mono- and divalent Cu in our tests, each left out of the fit of its elements' energies, it missed measured formation enthalpies by 0.02 eV per atom on average."}, "notes": ["A learned potential took the relaxation's first steps, and DFT finished it. No distortion of lower symmetry was looked for, except any that an order of spins or orbitals brings, so the crystal may be unstable against one.", "The values with spin–orbit coupling rest on a further run, with no atom moved and the spins started along c. All the others leave it out. With Pa to Cm we haven't tested the coupling's effect on the formation energy against measurement, and it can differ much between functionals and between programs.", "The hull is built from a list of measured and predicted phases of these elements, in the same method. Most of those were relaxed by a learned potential and then loosely by DFT, which in a few left the potential's cell as it was.", "The energies of the metals with a U, and of O₂, F₂ and Cl₂, each have a shift that is fitted to measured formation enthalpies.", "The density takes Pu's mass number as 244.", "A label such as Cu1 counts that element's sites, in the structure's order.", "Our list of phases has no other structure of this formula, so none was compared.", "A partly filled 5f shell has several states in r²SCAN, and a calculation can end in one that is up to 0.1 eV per atom above the lowest, with another gap and another ranking of the magnetic orders.", "The moments on plutonium are the spins alone, without the orbital moment, which opposes the spin and is usually as large or larger. The real moments on plutonium, and their order, may be quite different, or they may vanish. With five 5f electrons plutonium's real moment is about 1 μB at most, and with six it is zero, so a larger spin here doesn't mean a larger real moment.", "Plutonium has no stable isotope, so this crystal is radioactive.", "Its two gaps alone don't show whether spin–orbit coupling has inverted the bands.", "r²SCAN+U+rVV10 can choose the wrong magnetic order, or give one to a crystal that really has none."], "caution": "Some of these results are doubtful; see the notes after them.", "structure": {"cell": {"a": 6.922, "b": 10.799, "c": 12.789, "beta": 104.61}, "sites": [["Cu", "2a", 0, 0, 0], ["Cu", "4g", 0, 0.3334, 0], ["Cu", "4h", 0, 0.1782, 0.5], ["Pu", "2d", 0, 0.5, 0.5], ["Br", "4i", 0.0968, 0, 0.382], ["Br", "4i", 0.3281, 0, 0.8825], ["Br", "8j", -0.1045, 0.3248, 0.6324], ["Br", "8j", 0.1724, 0.1664, 0.1167]], "relaxed_in": "r²SCAN+U+rVV10 (U = 3 eV on Cu)", "before_relaxation": {"source": "a calculated one from the Alexandria database", "space_group": "C2/m", "cell": {"a": 9.163, "b": 10.362, "c": 13.867, "beta": 102.1}, "sites": [["Cu", "2a", 0, 0, 0], ["Cu", "4g", 0, 0.3333, 0], ["Cu", "4h", 0, 0.1791, 0.5], ["Pu", "2d", 0, 0.5, 0.5], ["Br", "4i", 0.1875, 0, 0.4997], ["Br", "4i", 0.3778, 0, 0.8908], ["Br", "8j", 0.0448, 0.3083, 0.645], ["Br", "8j", 0.1228, 0.1665, 0.1087]]}}, "values": {"formation_energy_eV_per_atom": -0.759, "energy_above_hull_meV_per_atom": 30, "band_gap_eV": 0.0, "states_at_fermi_level_per_eV_per_atom": 0.28, "unenhanced_sommerfeld_coefficient_mJ_per_K2_per_mol_of_atoms": 0.66, "density_g_per_cm3": 5.46, "volume_Å3_per_atom": 25.7, "magnetic_order": "ferromagnetic", "kind_of_order_is_decided_in_this_method": false, "net_moment_μB_per_formula_unit": 6.99, "formation_energy_with_spin_orbit_eV_per_atom": -0.767, "band_gap_with_spin_orbit_eV": 0.1, "dimensions_of_bonding": 2, "is_polar": false, "nearest_neighbours_Å": {"Cu–Br": 2.45, "Pu–Br": 2.75}, "neighbours": {"Cu1 and Cu2": "6 Br (4 at 2.45 and 2 at 3.01 to 3.02 Å) [CuBr₆ octahedron, uneven bonds, angles 85 to 95°]", "Cu3": "6 Br (2 at 2.55, 2 at 2.63 and 2 at 2.83 Å) [CuBr₆ octahedron, uneven bonds, angles 85 to 103°]", "Pu": "6 Br (4 at 2.75 and 2 at 2.82 Å) [PuBr₆ octahedron, angles 87 to 93°]", "Br1 and Br3": "2 Cu at 2.55 to 2.83 Å and 1 Pu at 2.75 to 2.82 Å", "Br2 and Br4": "3 Cu (2 at 2.45 and 1 at 3.01 to 3.02 Å, the nearest two 94 to 95° apart)"}, "shortest_distances_of_other_pairs_Å": {"Cu–Pu": 3.48, "Cu–Cu": 3.6}, "lowest_mixture_of_other_formulas": [{"formula": "CuBr2", "space_group": "C2/m", "share_of_atoms": 0.583, "formation_energy_eV_per_atom": -0.451, "structure_is_from": "the Materials Project"}, {"formula": "PuBr3", "space_group": "C2/m", "share_of_atoms": 0.222, "formation_energy_eV_per_atom": -1.936, "structure_is_from": "the Materials Project"}, {"formula": "Cu3Br4", "space_group": "P-43m", "share_of_atoms": 0.194, "formation_energy_eV_per_atom": -0.489, "structure_is_from": "OQMD"}], "energy_above_that_mixture_meV_per_atom": 30}, "notes_on_the_results": {"notes": ["The states at the Fermi level are averaged over about 0.1 eV. Its bands overlap so little that this average may be what gives it most of them, so they and the Sommerfeld coefficient are only rough.", "The crystal's relaxation moved far from the starting structure.", "Through their 6 Br, Cu1 and Cu2 each share edges with 6 Cu. Through its 6 Br, Cu3 shares edges with 3 Cu and 3 Pu. Through its 6 Br, Pu shares edges with 6 Cu.", "The strongest bonds, judged by their lengths, form layers, and the shortest contact between those is Br–Br at 3.77 Å.", "The formation energy is relative to Cu's fitted energy, distorted δ-Pu (not its usual form, antiferromagnetic in r²SCAN+rVV10, unlike the real metal) and solid Br₂.", "The magnetic order is undecided, since the lowest states are too close to rank with confidence.", "Occupations of the d shells' natural orbitals, out of 1 for each spin, with U = 3 eV on Cu: Cu1, majority 1.00 × 4, 0.99 and minority 1.00 × 3, 0.99, 0.56; Cu2, majority 1.00 × 4, 0.99 and minority 1.00 × 3, 0.99, 0.56; Cu3, majority 1.00 × 2, 0.99 × 3 and minority 0.99 × 3, 0.98, 0.94.", "The electrons with a U may settle in several states, and this is the lowest that a search found in this cell.", "Any gap is under 0.05 eV, as the valence and conduction bands touch or nearly do. r²SCAN puts the filled 5f levels of plutonium too high and the empty ones too low, which can close a gap, and then makes its magnetic order unreliable.", "The crystal comes out as a metal with its U, which suits insulators: a U favours moments, and an order of charges or orbitals that would open a gap can be missed."]}, "run_times": {"relaxation_and_ground_state": ["The learned potential PET-OMat, first guess at the structure, which DFT may not use (18 atoms): 8 s on 4 vCPUs (AMD EPYC).", "r²SCAN+U+rVV10 single point, 52 runs (spin-polarised): from 20 s (18 atoms, 32 k-points, light settings) to 33 min (36 atoms, 16 k-points, light settings) on 16 vCPUs, summing to 3.8 h.", "r²SCAN+U+rVV10 single point, 3 runs (18 atoms, light settings): from 1.9 min to 3.5 min (both of those: 12 k-points, spin-polarised) on 4 vCPUs (Intel Xeon), summing to 7.7 min.", "r²SCAN+U+rVV10 search for the lowest filling of the orbitals, 2 runs (18 atoms, 9 k-points, spin-polarised, light settings): 3.1 to 21 min each on 4 vCPUs (Intel Xeon).", "r²SCAN+U+rVV10 relaxation, with its SCF unconverged, 3 runs (spin-polarised): from 2.6 min (18 atoms, 108 k-points) to 51 min (36 atoms, 48 k-points) on 16 vCPUs, summing to 57 min.", "r²SCAN+U+rVV10 relaxation, 8 runs (spin-polarised): from 24 min (18 atoms, 108 k-points, 7 steps) to 2.6 h (36 atoms, 96 k-points, 15 steps) on 32 vCPUs (Intel Xeon), summing to 9.1 h.", "r²SCAN+U+rVV10 relaxation, 13 runs (spin-polarised): from 2.1 min (18 atoms, 108 k-points, 2 steps) to 42 min (36 atoms, 24 k-points, 12 steps) on 16 vCPUs, summing to 3.3 h.", "r²SCAN+U+rVV10 single point, with its SCF unconverged, 2 runs (spin-polarised, light settings): 2.4 min (18 atoms, 32 k-points) and 7.6 min (36 atoms, 16 k-points) on 16 vCPUs (Intel Xeon).", "r²SCAN+U+rVV10 single point with band energies, 4 runs (18 atoms, 189 k-points, spin-polarised): from 3.7 min (bands at 67 k-points) to 4.8 min (bands at 166 k-points) on 16 vCPUs (Intel Xeon), summing to 17 min.", "r²SCAN+U+rVV10 single point with density of states (18 atoms, 45 k-points, 360-point k-mesh for the density of states, spin-polarised): 2.9 min on 16 vCPUs (Intel Xeon).", "r²SCAN+U+rVV10+SOC single point with density of states (18 atoms, 45 k-points, 360-point k-mesh for the density of states): 25 min on 16 vCPUs (Intel Xeon).", "r²SCAN+U+rVV10+SOC single point with band energies, 2 runs (18 atoms, 45 k-points): 15 min (bands at 19 k-points) and 36 min (with a search for the band edges over many further k-points) on 16 vCPUs (Intel Xeon).", "Together these used 451 vCPU-hours."]}}